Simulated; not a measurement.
{"formula": "CdCl2", "space_group": "R-3m", "property": "the optical frequencies, with the atoms that move in each", "method": {"name": "lattice dynamics at Γ, starting from the crystal as relaxed in revTPSS", "program": "VASP 6.6.1", "run_in": "revTPSS", "as_run": ["VASP calculated the vibrations at Γ from displacements in revTPSS, for the relaxed crystal."], "in_general": "The harmonic frequencies at the zone centre of the primitive cell are calculated in the ground state's own method and magnetic order, for a metal or an insulator. They leave out the longitudinal shift, anharmonicity and the rest of the zone, so they can't show that a crystal is stable. Against 15 or more crystals' measurements, r²SCAN's and HSE06's highest frequency was typically 2 or 3% off, more if soft. Our DFT code gives the force constants, or VASP the forces on displaced atoms, from which our own scripts take them. The scripts impose the crystal's symmetry and the acoustic sum rule, and find the modes."}, "notes": ["VASP calculated the vibrations at Γ from displacements in revTPSS, for the relaxed crystal."], "caution": "Some of these results are doubtful; see the notes after them.", "values": {"lowest_optical_vibration_at_Γ_in_cm⁻¹": 123, "highest_vibration_at_Γ_without_the_longitudinal_shift_in_cm⁻¹": 214}, "structure": {"cell": {"a": 3.866, "c": 22.094}, "sites": [["Cd", "3a", 0, 0, 0], ["Cl", "6c", 0, 0, 0.2684]], "relaxed_in": "revTPSS", "starting_structure": "a measured one from the Crystallography Open Database"}, "notes_on_the_results": {"notes": ["Optical vibrations at Γ in cm⁻¹, each with the element that has the largest share of its kinetic energy: 123 (×2, 100% Cl), 149 (×2, 61% Cl), 211 (100% Cl), 214 (61% Cl). In a polar crystal these are the transverse frequencies.", "Each element's frequency in cm⁻¹, if one of its atoms moved in every primitive cell, all in step, with the other atoms held, as a root mean square over sites and directions: Cd 108 and Cl 147. That leaves out the forces between an atom and its own copies, the nearest 3.9 Å away, so an atom that moved alone could be far faster. The root mean square of all the frequencies at Γ, with the three acoustic ones as zero, is 136 cm⁻¹."], "on_the_method": {"caveats": ["Its layers, chains or molecules are all but unbound in this functional, so its volume probably depends on where the relaxation stopped."]}}, "run_times": {"this_calculation": ["VASP, revTPSS forces in one displaced cell for Γ phonons, 3 runs (3 atoms, 100 k-points): 34 to 42 s each on 16 vCPUs, summing to 1.9 min."]}}